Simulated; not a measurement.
{"formula": "Sr2Au3Bi", "space_group": "Fmmm", "property": "electric field gradients and quadrupole couplings", "method": {"name": "r²SCAN", "program": "dft", "known_error": "These runs use's own PAW data, which differ from the ground state's."}, "notes": ["Spin–orbit coupling is left out, which can move the gradients at and beside Au and Bi. In our tests it moved some heavy elements' by next to nothing, and Bi's in Bi₂Se₃ by over half."], "values": {"sites": {"Sr1": {"Vzz_1e21_V_per_m2": 1.04, "asymmetry": 0.41, "isotope": "87Sr", "quadrupole_coupling_size_MHz": 7.69, "highest_NQR_line_MHz": 1.26}, "Sr2": {"Vzz_1e21_V_per_m2": 2.32, "asymmetry": 0.22, "isotope": "87Sr", "quadrupole_coupling_size_MHz": 17.1, "highest_NQR_line_MHz": 2.84}, "Au1": {"Vzz_1e21_V_per_m2": 29.4, "asymmetry": 0.28, "isotope": "197Au", "quadrupole_coupling_size_MHz": 389, "highest_NQR_line_MHz": 197}, "Au2": {"Vzz_1e21_V_per_m2": 35.5, "asymmetry": 0.25, "isotope": "197Au", "quadrupole_coupling_size_MHz": 470, "highest_NQR_line_MHz": 237}, "Bi": {"Vzz_1e21_V_per_m2": -40.6, "asymmetry": 0.01, "Vzz_axis": "along a", "isotope": "209Bi", "quadrupole_coupling_size_MHz": 414, "highest_NQR_line_MHz": 69.0}}}, "structure": {"cell": {"a": 8.225, "b": 9.676, "c": 16.743}, "sites": [["Sr", "8f", 0.25, 0.25, 0.25], ["Sr", "8g", 0.235, 0, 0], ["Au", "8i", 0, 0, 0.1652], ["Au", "16m", 0, 0.2436, 0.0818], ["Bi", "8i", 0, 0, 0.3365]], "relaxed_in": "r²SCAN", "starting_structure": "a calculated one from the Alexandria database"}, "ground_state": {"method": "r²SCAN", "program": "dft", "energy_above_hull_meV_per_atom": 34, "magnetic_order": "none"}, "notes_on_the_results": {"notes": ["The gradients are for atoms at rest. Vzz is the tensor's principal value of largest size. A coupling is the size of eQVzz/h, for the isotope's tabulated quadrupole moment Q (Stone, IAEA, INDC(NDS)-0833, 2021, and for Bi arXiv:2503.19488). A site's number counts its element's sites in the structure's order.", "By Löwdin's projections in the DFT code, Bi's p orbital along the axis of Vzz holds 1.40 electrons, and the two across it 1.23 each on average. These counts move charge from anions to cations, so they compare only between sites with like neighbours, and to about 0.03 electron. In our tests an imbalance of under 0.2 electron followed the gradient poorly.", "The gradient at Au1 and Au2 is less sure than the known error says. Those of linear gold(I) were 11 to 38% too small, and those of square-planar gold(III) up to 1.9 mm/s off, most of all where the measured one is near zero.", "At Sr1, Sr2, Au1 and Au2, a coarser mesh of k-points may change the gradient by up to a quarter, or by 0.04 × 10²¹ V/m² where it is small."]}, "run_times": {"this_property": ["r²SCAN single point with electric field gradients (12 atoms, 600 k-points): 74 s on 4 vCPUs (Intel Xeon).", "r²SCAN single point with electric field gradients on a coarser k-mesh as a check (12 atoms, 252 k-points): 38 s on 4 vCPUs (Intel Xeon).", "r²SCAN single point (12 atoms, 252 k-points): 65 s on 4 vCPUs (AMD EPYC).", "Together these used 12 vCPU-minutes."]}}